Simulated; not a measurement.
{"formula": "CsRb2InAs2", "space_group": "Ibam", "property": "Bader charges", "method": {"name": "r²SCAN+rVV10, with Bader's analysis of the density", "program": "our DFT code", "known_error": "In our tests on over 100 crystals, our DFT code's and VASP's mean charges of an element differed by 0.01 e in the median, and by about 0.3 e at most, in perchlorates, where our DFT code's match a calculation with all the electrons."}, "notes": ["A Bader charge is not an oxidation state: in a salt it's usually smaller, and in an alloy it also counts how the atoms share the space.", "Our own script averages the atoms' charges, and gives any maximum of the density on a bond between two like atoms of a non-metal or metalloid to those atoms."], "caution": "The crystal's structure or ground state is in some doubt; see the notes after the results.", "structure": {"cell": {"a": 8.526, "b": 14.829, "c": 7.155}, "sites": [["Cs", "4a", 0, 0, 0.25], ["Rb", "8j", 0.2002, 0.3212, 0], ["In", "4b", 0.5, 0, 0.25], ["As", "8j", 0.1754, 0.5962, 0]], "relaxed_in": "r²SCAN+rVV10", "starting_structure": "a calculated one from the Alexandria database"}, "values": {"mean_charges_e": {"Cs": 0.66, "Rb": 0.74, "In": 0.63, "As": -1.38}, "mean_basin_volumes_Å3": {"Cs": 39.5, "Rb": 33.3, "In": 22.7, "As": 46.9}}, "ground_state": {"method": "r²SCAN+rVV10", "program": "our DFT code", "energy_above_hull_meV_per_atom": 27, "magnetic_order": "none"}, "notes_on_the_results": {"notes": ["The remaining notes are on the crystal's structure and ground state.", "At its size, the gap in r²SCAN+rVV10 is typically 20 to 40% too narrow, by our tests, and can be under half the real one."]}, "run_times": {"this_property": ["Our DFT code, r²SCAN+rVV10 single point with Bader charges (12 atoms, 96 k-points): 57 s on 4 vCPUs (Intel Xeon)."]}}